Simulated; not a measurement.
{"formula": "Mg4HfPt5", "space_group": "P4/mmm", "property": "relaxed structure and formation energy", "method": {"name": "r²SCAN", "program": "our DFT code", "known_error": "On alloys and other crystals with few anions or none in our tests, it missed measured formation enthalpies by 0.05 eV per atom and volumes by 1.5% on average. Its competing phases and elements may have used any of our builds. Put on one zero, their energies agreed within 0.13 meV per atom in nine of ten, but about one magnetic run in fifty ended in another state."}, "notes": ["DFT took every step of the relaxation. No distortion of lower symmetry was looked for, except any that an order of spins or orbitals brings, so the crystal may be unstable against one.", "In our tests the cohesive energies of 22 transition metals missed by 0.4 eV per atom on average, and a compound carries its elements' errors in proportion.", "The states at the Fermi level are averaged over about 0.1 eV.", "A label such as Mg1 counts that element's sites, in the structure's order.", "The formation energy is relative to hcp Mg, hcp Hf and fcc Pt.", "Our list of phases has no other structure of this formula, so none was compared."], "caution": "Some of these results are doubtful; see the notes after them.", "structure": {"cell": {"a": 3.161, "c": 16.139}, "sites": [["Mg", "2g", 0, 0, 0.2107], ["Mg", "2g", 0, 0, 0.4036], ["Hf", "1a", 0, 0, 0], ["Pt", "1d", 0.5, 0.5, 0.5], ["Pt", "2h", 0.5, 0.5, 0.106], ["Pt", "2h", 0.5, 0.5, 0.3072]], "relaxed_in": "r²SCAN", "before_relaxation": {"source": "a calculated one from the Alexandria database", "space_group": "P4/mmm", "cell": {"a": 3.194, "c": 16.189}, "sites": [["Mg", "2g", 0, 0, 0.2111], ["Mg", "2g", 0, 0, 0.4038], ["Hf", "1a", 0, 0, 0], ["Pt", "1d", 0.5, 0.5, 0.5], ["Pt", "2h", 0.5, 0.5, 0.1051], ["Pt", "2h", 0.5, 0.5, 0.3072]]}}, "values": {"formation_energy_eV_per_atom": -0.932, "energy_above_hull_meV_per_atom": 48, "cohesive_energy_eV_per_atom": 5.09, "band_gap_eV": 0.0, "states_at_fermi_level_per_eV_per_atom": 0.39, "unenhanced_sommerfeld_coefficient_mJ_per_K2_per_mol_of_atoms": 0.91, "density_g_per_cm3": 12.88, "volume_Å3_per_atom": 16.13, "magnetic_order": "none", "formation_energy_with_spin_orbit_eV_per_atom": -0.897, "band_gap_with_spin_orbit_eV": 0.0, "states_at_fermi_level_with_spin_orbit_per_eV_per_atom": 0.4, "dimensions_of_bonding": 3, "is_polar": false, "nearest_neighbours_Å": {"Mg–Pt": 2.72, "Hf–Pt": 2.82}, "neighbours": {"Mg1": "8 Pt (4 at 2.72 and 4 at 2.80 Å) and 5 Mg (1 at 3.11 and 4 at 3.16 Å)", "Mg2": "8 Pt at 2.72 Å and 6 Mg (2 at 3.11 and 4 at 3.16 Å)", "Hf": "8 Pt at 2.82 Å and 4 Hf at 3.16 Å", "Pt1": "8 Mg at 2.72 Å and 6 Pt (2 at 3.11 and 4 at 3.16 Å)", "Pt2": "4 Mg at 2.80 Å, 4 Hf at 2.82 Å and 5 Pt (4 at 3.16 and 1 at 3.25 Å)", "Pt3": "8 Mg at 2.72 Å and 6 Pt (1 at 3.11, 4 at 3.16 and 1 at 3.25 Å)"}, "shortest_distances_of_other_pairs_Å": {"Mg–Hf": 3.4}, "lowest_mixture_of_other_formulas": [{"formula": "Mg3HfPt4", "space_group": "Pmma", "share_of_atoms": 0.8, "formation_energy_eV_per_atom": -0.997, "structure_is_from": "Alexandria"}, {"formula": "MgPt", "space_group": "P4/mmm", "share_of_atoms": 0.2, "formation_energy_eV_per_atom": -0.912, "structure_is_by_analogy": true}], "energy_above_that_mixture_meV_per_atom": 48, "lower_form_from_a_second_start": {"space_group": "P4/mmm", "cell": {"a": 3.31, "c": 14.813}, "sites": [["Mg", "2g", 0, 0, 0.2092], ["Mg", "2g", 0, 0, 0.4029], ["Hf", "1a", 0, 0, 0], ["Pt", "1d", 0.5, 0.5, 0.5], ["Pt", "2h", 0.5, 0.5, 0.1017], ["Pt", "2h", 0.5, 0.5, 0.3031]]}}, "notes_on_the_results": {"notes": ["The values with spin–orbit coupling rest on a further run, with no atom moved. All the others leave it out. In our tests on six compounds, our DFT code and VASP differed by 0.01 eV per atom on average in the coupling's effect on the formation energy. The coupling's change in the states at the Fermi level is only rough, above all near a band's edge, since its tetrahedra aren't corrected for the bands' curvature.", "The hull is built from a list of measured and predicted phases of these elements, in the same method. Most of those were relaxed by a learned potential and then loosely by DFT, which in a few left the potential's cell as it was. Where a further search of such a phase's structure and magnetic order ended lower and lowers the hull, that result counts.", "In a separate calculation of its elastic constants at 0 K, a strain lowered the structure's energy, so it came out mechanically unstable. These values are for it undistorted.", "Started from a learned potential's guess instead, DFT relaxes the crystal into another form, with space group P4/mmm and 16.23 Å³ per atom, which is 12 meV per atom lower, and which the energy above the hull doesn't count.", "Neighbours in that form: Mg1 has 8 Pt (4 at 2.72 and 4 at 2.83 Å), 1 Mg at 2.87 Å and 1 Hf at 3.10 Å. Mg2 has 8 Pt (4 at 2.75 and 4 at 2.77 Å) and 2 Mg at 2.87 and 2.88 Å. Hf has 8 Pt at 2.78 Å, 2 Mg at 3.10 Å and 4 Hf at 3.31 Å. Pt1 has 8 Mg at 2.75 Å and 2 Pt at 2.92 Å. Pt2 has 4 Hf at 2.78 Å, 4 Mg at 2.83 Å and 2 Pt at 2.98 and 3.01 Å. Pt3 has 8 Mg (4 at 2.72 and 4 at 2.77 Å) and 2 Pt at 2.92 and 2.98 Å.", "The other values and the later notes are of the crystal, and not of that form.", "No lower state came from starting with parallel spins."]}, "run_times": {"relaxation_and_ground_state": ["The learned potential PET-MAD, first guess at the structure, which DFT may not use (10 atoms): 13 s on 4 vCPUs (AMD EPYC).", "Our DFT code, r²SCAN single point, 10 runs (10 atoms): from 9 s (256 k-points, light settings) to 18 s (576 k-points) on 4 vCPUs (AMD EPYC), summing to 2.4 min.", "Our DFT code, r²SCAN relaxation, 3 runs (10 atoms): from 9 s (256 k-points, 5 steps) to 17 s (288 k-points, 8 steps) on 16 vCPUs (AMD EPYC), summing to 40 s.", "Our DFT code, r²SCAN relaxation (10 atoms, 98 k-points, 5 steps): 14 s on 4 vCPUs (AMD EPYC).", "Our DFT code, r²SCAN single point with band energies (10 atoms, 324 k-points, bands at 162 k-points): 11 s on 16 vCPUs (AMD EPYC).", "Our DFT code, r²SCAN single point with density of states (10 atoms, 162 k-points, 1,296-point k-mesh for the density of states): 17 s on 4 vCPUs (AMD EPYC).", "Our DFT code, r²SCAN+SOC single point with density of states (10 atoms, 162 k-points, 1,296-point k-mesh for the density of states): 29 s on 16 vCPUs (AMD EPYC).", "Together these used 34 vCPU-minutes."]}}